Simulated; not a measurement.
{"property": "adsorption energy", "adsorbate": "Htfac", "adsorbate_name": "trifluoroacetylacetone (enol)", "adsorbate_formula": "C5H5F3O2", "surface": "bare C54-TiSi₂(001)", "series": ["Adsorption of the β-diketones on bare C54-TiSi₂(001), changing the end groups", "Adsorption of Htfac on bare silicides and aluminides, changing the compound"], "definition": "The energy of the slab with one adsorbate, less those of the relaxed clean slab and the free adsorbate, so that a negative one means binding. It has no zero-point, thermal or spin–orbit term.", "method": "Plane-wave PAW DFT in our DFT code, with a dipole correction and Gaussian smearing of 0.2 eV, extrapolated to none. r²SCAN+rVV10 relaxed the slabs at a cutoff of 570 eV with a shifted 2×2 mesh, and their energies are single points with a Γ-centred 3×3 mesh. rev-vdW-DF2, vdW-DF2 and optB88-vdW each relaxed the lowest structure and its references again, with no search of its own (so a looser form may be lower in it) and with the slab scaled to its own lattice, at 510 eV (570 for vdW-DF2 and optB88-vdW). VASP 6.6.1 repeated the main single points at 600 eV, from two starts of the spins and with a free moment. Its slabs had real-space projectors, and each of their starts began with a rough run in RPBE. The free adsorbate is in a box, at Γ with 0.01 eV of smearing, relaxed from a conformer that the learned potential OrbMol chose. Our DFT code's cutoffs are the middle of a smooth edge, and its single points have its search for lower electronic states. The slab's runs have no spin.", "slab": "The slab was cut from the bulk crystal, with 4 atomic layers. The lowest 2 are held at the bulk's places. Its cell has 32 Ti and 64 Si, and one adsorbate on one side, which is 0.64 per nm².", "search": "The learned potential PET-MAD with D3 and another learned potential proposed poses from 240 starts and 48 further moves. DFT took a few steps in 10 trials, and went on to relax 3. The search was for the whole molecule, and didn't look for its reactions, whose products may lie much lower. Starts were put in contact, so a barrier may lie between the gas and a structure here.", "known_errors": "This sort of face wasn't checked against measurements. On others r²SCAN+rVV10 mostly bound small adsorbates too strongly, with mean errors of 23% for atoms, radicals and CO on bare metals, 31% for other molecules there and 41% on bare conducting compounds. Against the RPA on its own structures, on Cu, Ru, Mo and TiN, r²SCAN+rVV10 bound molecules more strongly by 0.42 eV on average (44%, in 38 cases), and atoms and radicals by 0.45 eV (12%, in 17). rev-vdW-DF2 did so by 21% and 13%. In 70 random cases, two searches that were at least as thorough as this one differed by over 0.05 eV in five (by up to 1.2 eV, or about 50%), and in a sixth only one of them found a minimum with the molecule whole. So a lower structure is missed in a few per cent or more. In 25 cases, 1.3 to 2 times the area moved the energy by 0.02 eV on average (1%), and 0.19 at most. On ten metallic faces two more held layers moved CO's and O's energies by 0.06 eV on average (2%), and by 0.13 at most.", "notes": ["This four-layer slab takes a slight (2×1) distortion, which is calculated and not a measured one.", "The energies here count from a higher, metastable form."], "adsorption_energy_eV": {"r²SCAN+rVV10": -3.04, "rev-vdW-DF2": -2.79, "vdW-DF2": null, "optB88-vdW": -2.95, "r²SCAN+rVV10 in VASP": -3.07}, "why_null": {"vdW-DF2": "The slab doesn't keep its form in that functional, where atoms of the clean one moved by up to 1.4 Å."}, "agreement": "The 3 functionals agree on the sign. They span 0.25 eV, or 8% of r²SCAN+rVV10's value.", "log10_of_the_desorption_rate_per_s": {"about": "Only an estimate, which takes the binding energy for the barrier. Its prefactor of 1e16 per second is assumed, and could be off by two or three powers of ten. Each 0.1 eV of error in the energy is about another, and r²SCAN+rVV10 mostly binds too strongly, so the true rate is probably higher, and may lie outside the range. A reaction may come first.", "150 °C": {"r²SCAN+rVV10": -20, "range_over_the_functionals": [-20, -17]}, "300 °C": {"r²SCAN+rVV10": -11, "range_over_the_functionals": [-11, -9]}}, "in_r²SCAN+rVV10": {"geometry": {"about": "A bond here is a distance within 0.4 Å of the sum of two covalent radii, or 0.3 Å with H.", "binding": "2 of its O are each bonded to 1 Ti of the surface; 1 of its F is bonded to 1 Ti of the surface; 1 of its C is bonded to 1 Si of the surface.", "bonds_to_the_surface": {"adsorbate O (which had bonds to 1 C) to surface Ti": {"ang": [1.89], "bond_index_ICOBI": [0.71]}, "adsorbate O (which had bonds to 1 C and 1 H) to surface Ti": {"ang": [2.22], "bond_index_ICOBI": [0.26]}, "adsorbate F (which had bonds to 1 C) to surface Ti": {"ang": [2.26], "bond_index_ICOBI": [0.16]}, "adsorbate C (which had bonds to 2 C and 1 O) to surface Si": {"ang": [2.05], "bond_index_ICOBI": [0.64]}}, "height_of_its_lowest_O_over_the_outermost_Si_and_Ti_ang": 2.01, "its_most_changed_bonds_free_and_adsorbed_ang": {"C–O": [[1.307, 1.473], [1.247, 1.319]], "C–C": [[1.361, 1.487], [1.441, 1.352], [1.497, 1.494], [1.515, 1.515]], "C–F": [[1.341, 1.414], [1.34, 1.324], [1.34, 1.342]]}, "largest_move_in_the_slab_but_for_H_ang": {"Si": 0.29}, "shortest_distance_to_its_periodic_images_ang": 7.43}, "parts_of_the_energy_eV": {"straining_the_slab": 0.35, "straining_the_adsorbate": 4.26, "joining_the_two_in_those_shapes": -7.65}, "rVV10's_term_within_the_whole_eV": -0.57, "bader_charges_e": {"net_on_the_adsorbate's_atoms": -1.4, "at_its_closest_bonds_before_and_after": {"adsorbate O (which had bonds to 1 C)": [-1.18, -1.24], "adsorbate O (which had bonds to 1 C and 1 H)": [-1.17, -1.16], "adsorbate F (which had bonds to 1 C)": [-0.66, -0.69], "surface Ti": [1.23, 1.46]}}, "dipole_of_the_free_adsorbate_debye": 3.36, "work_function_clean_and_covered_eV": [3.84, 3.54], "d_band_centre_of_the_clean_site_from_the_fermi_level_eV": {"Ti": 0.96}, "other_relaxed_structures": [{"binding": "2 of its O are each bonded to 1 Ti of the surface; 1 of its F is bonded to 1 Ti of the surface; 1 of its C is bonded to 1 Si of the surface.", "closest_bonds": ["adsorbate O (which had bonds to 1 C) to surface Ti, 1.88 Å", "adsorbate O (which had bonds to 1 C and 1 H) to surface Ti, 2.16 Å"], "energy_from_the_same_zero_eV": -2.88}, {"binding": "1 of its O is bonded to 1 Ti of the surface; 1 of its C is bonded to 1 Si of the surface; 1 of its F is bonded to 1 Ti of the surface; 1 of its C is bonded to 1 Ti of the surface. Within the adsorbate 1 O–H bond opened and 1 O–H bond formed.", "closest_bonds": ["adsorbate O (which had bonds to 1 C and 1 H) to surface Ti, 1.97 Å", "adsorbate C (which had bonds to 2 C and 1 O) to surface Si, 1.97 Å"], "energy_from_the_same_zero_eV": -2.67}], "structure": {"about": "In Å, from the slab's nearest atom, with z along the outward normal.", "cell_ang": [[12.547, 0.0, 0.0], [-1.763, 12.492, 0.0], [0.0, 0.0, 27.0]], "adsorbate": ["C 1.69 0.32 3.62", "C 0.67 0.97 2.75", "O 0.10 0.16 1.88", "C 0.38 2.29 2.83", "C -0.64 3.02 2.02", "O -0.18 4.41 1.87", "C -1.94 3.05 2.79", "F -3.02 3.59 2.04", "F -2.35 1.84 3.14", "F -1.91 3.82 3.89", "H 1.22 -0.50 4.18", "H 2.47 -0.12 3.00", "H 2.14 1.02 4.33", "H 0.89 2.87 3.59", "H 0.17 4.74 2.71"], "nearest_atoms_of_the_slab": ["Ti 0.00 0.00 0.00", "Si -0.84 2.47 0.05", "Ti 0.82 4.80 -0.07", "Ti -3.61 3.23 -0.11", "Si -1.92 5.53 -0.26", "Si 2.77 -0.63 -0.20", "Si 1.67 2.34 -0.20", "Si -4.46 5.69 -0.18", "Si -2.79 0.74 -0.18", "Si 0.89 -2.65 -0.11", "Si -1.76 -2.10 -0.19", "Si -0.02 7.44 -0.11"]}}, "as_the_other_functionals_relaxed_it": {"rev-vdW-DF2": {"lattice_longer_by_percent": 0.6, "bond_from_its_O_to_Ti_ang": 1.89}, "optB88-vdW": {"lattice_longer_by_percent": 1.0, "bond_from_its_O_to_Ti_ang": 1.9}}, "orbital_levels_from_the_vacuum_eV": {"about": "An empty level within 1.2 eV of the vacuum is left out.", "r²SCAN+rVV10": {"free_adsorbate": {"highest_filled": -6.91, "lowest_empty": -2.94}}}, "runs_below": "They are those on the slab with its adsorbate, and any that ran out of memory. The references' had like inputs, and are left out with their warnings. The first steps were stopped after six on purpose, which our DFT code can call a failure.", "run_times": ["relaxations with a learned potential, and not DFT (111 atoms): 57 s on one shared H100.", "search for poses with the learned potential PET-MAD-S 1.6.0 and D3 (111 atoms): 1,142 s on 16 vCPUs (AMD EPYC).", "r²SCAN+rVV10 first steps from several poses in our DFT code, 3 runs (111 atoms): 773 to 1,844 s each on 8 vCPUs (AMD EPYC, Intel Xeon).", "r²SCAN+rVV10 relaxation in our DFT code, 3 runs (111 atoms): 348 to 864 s each on 8 vCPUs (AMD EPYC, Intel Xeon).", "r²SCAN+rVV10 single point in our DFT code, 3 runs (111 atoms): 272 to 3,467 s each on 16 vCPUs (AMD EPYC, Intel Xeon).", "rev-vdW-DF2 relaxation in our DFT code (111 atoms): 446 s on 8 vCPUs (AMD EPYC).", "rev-vdW-DF2 single point in our DFT code (111 atoms): 85 s on 16 vCPUs (AMD EPYC).", "vdW-DF2 relaxation in our DFT code (111 atoms): 1,037 s on 8 vCPUs (AMD EPYC).", "vdW-DF2 single point in our DFT code (111 atoms): 117 s on 16 vCPUs (AMD EPYC).", "optB88-vdW relaxation in our DFT code (111 atoms): 387 s on 8 vCPUs (AMD EPYC).", "optB88-vdW single point in our DFT code (111 atoms): 161 s on 16 vCPUs (Intel Xeon)."]}